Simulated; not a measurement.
{"step": "SiClCH3* → CH3* + SiCl*", "face": "PtSi(011)", "about": "Part of a network of reactions for the thermal atomic layer deposition of PtSi on itself. The slab was cut from the crystal at rev-vdW-DF2's lattice (a = 5.657, b = 3.626, c = 5.967 Å), and is 8.2 Å thick, with its lowest 50% of atoms held and Si outermost. In rev-vdW-DF2 it had the lowest surface energy of 37 endings of 9 low-index faces that aren't polar, each in its smallest cell, at chemical potentials midway between those of the film's equilibria with its two neighbouring solids. In rev-vdW-DF2's tests of this slab with Cl, CO and an adatom, a finer k-mesh than the energies' moved an energy of adsorption by up to 0.02 eV (1.4%), and more held layers by 0.11 eV (9.7%), where the percentages are of those energies' mean size.", "method": "Plane-wave PAW DFT in our DFT code. rev-vdW-DF2 made the structures and vibrations, from starts that learned potentials proposed, and r²SCAN+rVV10, optB88-vdW and RPBE are single points on those structures. optB88-vdW is close kin to rev-vdW-DF2, so their agreement shows little, and RPBE has no dispersion, so it binds large fragments too weakly. A star marks what is adsorbed. Each fragment is alone in its cell on a clean face, where a film that grows is crowded and rough. Energies are electronic, with no zero-point energy unless they say so. The slab is Pt48Si48, with its lowest 48 atoms held, in a cell of 1.58 nm² by 25 Å, with a dipole correction. Its k-mesh is 2×2 shifted for structures and 2×2 shifted for energies, which are extrapolated from a Gaussian smearing of 0.2 eV. Each energy had a search for lower electronic states. rev-vdW-DF2's also tested for a magnet, and the other methods have spin only where it found one. Wavenumbers are with the slab held still, so by the reduced mass the stretch of a bond to one of its atoms is too low, by up to about half where that atom is much the lighter. Reactants and products are each at their lowest found, and apart, from runs that aren't among those timed here. Atoms count as bonded within 1.22 times the sum of their covalent radii plus 0.1 Å, and hollows of different stacking aren't told apart.", "search": "The learned potential PET-MAD began 18 scans and 40 guesses with the bonds half made, and refined the lowest, which it also tried at 24 other places. Another learned potential climbed from 32 copies of the lowest tops. DFT tried 3 of the lowest paths, and a lower one may exist. Moves between sites and conformers are taken to be faster than the step. One calculator jumped between all these structures, which is the likely cause of any warning on its trajectory's energy.", "known_errors": ["Against 15 barriers of small molecules on Ru, Rh, Ir and NiAl, derived from measurements (three are those of functionals that match molecular beams, one of them RPBE), the mean absolute error was 0.41 eV (46% of the mean size) in rev-vdW-DF2, 0.50 (55%) in r²SCAN+rVV10, 0.35 (39%) in optB88-vdW and 0.16 (18%) in RPBE. On average rev-vdW-DF2 put the 7 from the gas 0.56 eV (77%) too low, the 5 splittings on the surface 0.29 eV (31%) too low and the 3 recombinations 0.28 eV (22%) too high. In rev-vdW-DF2, 29 differences between them of over 0.2 eV (0.87 on average) were 58% off, and 86% had the right sign. So rev-vdW-DF2 missed our pass mark (0.2 eV and 25%, with differences under 50% off and 85% right in sign). RPBE met it. Trends between faces are barely tested. No measured case had a halogen, a precursor or a large ligand, or was on Mo or a silicide.", "A random 162 steps were searched again on PET-MAD alone, about three times as hard and from another seed. In rev-vdW-DF2 its top was over 0.1 eV lower (about 14% of a typical barrier) in 24, and that much higher in 11. Only 10 of the lower ones were converged saddles that lead to the products, and those were at most 0.5 eV lower.", "As a test of the program alone, VASP made r²SCAN+rVV10 single points on the same structures for 1099 steps of smaller fragments without spin. Its barriers differed from our DFT code's by a mean 0.004 eV (0.6% of their mean size), and by at most 0.03."], "outcome": "The top is a saddle that was converged on DFT's forces, with a negative curvature along its mode. DFT relaxations from its two sides gave the structures before and after it. Those could stop at 0.05 eV/Å, so either may be a shelf and no true minimum.", "top_above_the_reactants_eV": {"rev-vdW-DF2": 1.13, "r²SCAN+rVV10": 1.0, "optB88-vdW": 1.24, "RPBE": 1.06, "range": "0.24 eV, 22% of their mean size (0.24 eV without RPBE)"}, "reaction_energy_eV": {"rev-vdW-DF2": -0.5, "r²SCAN+rVV10": -0.62, "optB88-vdW": -0.45, "RPBE": -0.54, "range": "0.17 eV, 32% of their mean size (0.17 eV without RPBE)", "signs": "agree"}, "rates": {"about": "By transition-state theory, at kT/h over the highest in free energy of the top and the two sides, with no tunnelling, diffusion or count of equivalent paths. Where two fragments meet, a constant is per site, and is to be multiplied by both coverages. The adsorbate's atoms vibrate harmonically on a rigid slab, with imaginary modes and those under 50 cm⁻¹ raised to that, which understates the entropy of what is loosely bound.", "°C": [200, 300, 400], "forward": {"rev-vdW-DF2_zero_point_change_to_the_top_eV": -0.05, "rev-vdW-DF2_prefactor_over_the_top_at_300_°C_per_s": "3.6e+12", "log10_rate_constant_per_s": {"rev-vdW-DF2": [1.0, 3.1, 4.5], "r²SCAN+rVV10": [2.4, 4.2, 5.4], "optB88-vdW": [-0.1, 2.1, 3.7], "RPBE": [1.8, 3.7, 5.0], "range": [2.5, 2.1, 1.7], "range_without_RPBE": [2.5, 2.1, 1.7]}}, "backward": {"rev-vdW-DF2_zero_point_change_to_the_top_eV": -0.04, "rev-vdW-DF2_prefactor_over_the_top_at_300_°C_per_s": "2.9e+12", "log10_rate_constant_per_s": {"rev-vdW-DF2": [-4.5, -1.5, 0.6], "r²SCAN+rVV10": [-4.4, -1.4, 0.7], "optB88-vdW": [-5.1, -2.0, 0.1], "RPBE": [-4.1, -1.2, 0.8], "range": [1.0, 0.8, 0.7], "range_without_RPBE": [0.7, 0.6, 0.6]}}}, "in_rev-vdW-DF2": {"apart": {"SiClCH3*": "Si to 2 Pt and 1 Si", "CH3*": "C to 1 Si", "SiCl*": "Si to 2 Pt and 1 Si"}, "along_the_path": {"before": {"eV_against_the_top_on_the_structures_mesh": -1.02, "parting_C1–Si5_Å": 1.88, "bonded": "Si to 1 Pt and 1 Si"}, "top": {"eV_against_the_top_on_the_structures_mesh": 0.0, "parting_C1–Si5_Å": 2.19, "bonded": "C to 1 Si; Si to 1 Pt and 2 Si"}, "after": {"eV_against_the_top_on_the_structures_mesh": -1.4, "parting_C1–Si5_Å": 4.23, "bonded": "C to 1 Si; Si to 2 Pt and 1 Si"}}, "at_the_top": {"bonds_to_the_slab_Å": {"C1–Si(s)": [2.13], "Si5–Si(s)": [2.35, 2.62], "Si5–Pt(s)": [2.36]}, "own_bonds_Å": {"C1–H2": 1.11, "C1–H3": 1.1, "C1–H4": 1.11, "C1–Si5": 2.19, "Si5–Cl6": 2.07}, "bader_charge_e": 0.04, "bader_charges_e": {"C1": -0.79, "H2": 0.09, "H3": 0.07, "H4": 0.07, "Si5": 1.31, "Cl6": -0.72}, "work_function_eV": {"clean": 5.07, "with_it": 4.63}, "d_band_centre_of_the_bonded_atoms_when_clean_eV": -3.52, "largest_move_of_a_slab_atom_Å": 0.18, "wavenumbers_cm-1": "250i 54 61 143 155 197 234 289 391 536 557 709 1209 1349 1366 2865 2900 3036", "structure_Å": "C1 0.00 0.00 1.95; H2 0.80 -0.74 1.76; H3 -0.81 -0.47 2.53; H4 0.55 0.70 2.61; Si5 -0.78 1.93 1.28; Cl6 -1.90 2.38 2.96; Si(s) -0.40 -0.25 -0.13; Pt(s) -1.35 1.81 -1.01; Si(s) 0.87 3.05 0.04"}}, "run_times": ["a search for a fragment's poses with the learned potential PET-MAD (102 atoms): 427 s on 16 vCPUs (AMD EPYC).", "a search for a step's saddles with the learned potential PET-MAD (102 atoms): 847 s on 16 vCPUs (Intel Xeon).", "rev-vdW-DF2 search for a saddle and its ends in our DFT code, with the learned potential PET-MAD choosing the steps (102 atoms): 1,678 s on 16 vCPUs (Intel Xeon).", "rev-vdW-DF2 relaxation of a slab in our DFT code (96 atoms): 43 s on 16 vCPUs (AMD EPYC).", "rev-vdW-DF2 single point on a slab in our DFT code, with a search for lower electronic states, 3 runs (96 to 102 atoms): 25 to 295 s each on 16 vCPUs (AMD EPYC).", "r²SCAN+rVV10 single point on a slab in our DFT code, with a search for lower electronic states, 2 runs (96 to 102 atoms): 137 to 147 s each on 16 vCPUs (AMD EPYC).", "optB88-vdW single point on a slab in our DFT code, with a search for lower electronic states, 2 runs (96 to 102 atoms): 42 to 45 s each on 16 vCPUs (AMD EPYC).", "RPBE single point on a slab in our DFT code, with a search for lower electronic states, 2 runs (96 to 102 atoms): 25 to 42 s each on 16 vCPUs (AMD EPYC).", "searches for saddles and their ends with a learned potential, and not DFT (102 atoms): 23 s on one shared H100.", "rev-vdW-DF2 force constants of an adsorbate by finite differences in our DFT code (102 atoms): 1,137 s on 16 vCPUs (Intel Xeon)."]}